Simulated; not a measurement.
{"material": "amorphous SiO₂/largely crystalline HfO₂ with an oxide layer of 50% Li and 50% P", "family": "dipole layers between amorphous silica and largely crystalline hafnia", "design": {"dopant": "Li", "codopant": "P", "share": 50}, "added_cations_1e14_per_cm2": {"Li": 3.63, "P": 3.63}, "method": "Learned potentials made this structure. NEP89 quenched the two films, and PET-MAD relaxed them, and then, with every mass set to 25 u, melted the middle of the stack at 5000 K, held it at 3200 K for 4.5 ps, cooled it to 1400 K in 9 ps and then to 100 K, and relaxed it. r²SCAN at 500 eV (PAW, Γ point, dipole correction) then relaxed it for up to 12 steps, towards 0.12 eV/Å. Atoms tagged 0 stayed where the potentials put them, and those tagged 2 moved as one body. The undoped stacks' and crystalline oxides' values were calculated beforehand in the DFT code, with the same PAW files. A threshold shift is the vacuum step of a blank, which is the same stack with a layer of HfO₂, less this stack's. In trials with P alone, no chain of bonds joined the silica to the hafnia in 3 of 16 cells. The shift of such a cell is that of two separate faces with the oxide between them, and not of a bonded gate stack.", "check_against_measurements": "This method missed its check: for six elements, differences between mean shifts were 0.32 V off, where 0.25 was allowed and predicting no change gives 0.44. That supports a large change's direction, and not its size. The other quantities are unchecked. No measured shift was compared for Li. No measured shift was compared for P.", "limits": "There is no silicon channel, gate metal or fixed charge, and the layer was put at the interface by hand. The potentials have no explicit long-range electrostatics. PET-MAD's energies favour large dipoles more than r²SCAN's do, so it probably exaggerates differences between layers. The slab's free faces can set its gap. The melt's height is fixed by an assumed volume for each oxide, which the added thickness mostly repeats.", "note": "This is one small glass. Its step scatters from glass to glass by 0.6 to 1.2 V, depending on the layer, so only the mean of many is a prediction. A state's shares are as the DFT code divides it among the atoms, and another division would give other shares.", "zero_of_the_shifts": "The blank only adds HfO₂ to HfO₂, which should shift nothing, yet its vacuum step lies 0.26 ± 0.05 V from that of the stack with no layer, for an unknown cause. So the zero of these shifts is unsure by about that much, and those from the blank were mostly more negative than the measured ones.", "threshold_shift_of_all_cells_V": {"mean": -0.717, "standard_error": 0.1, "cells": 127, "mean_from_the_stack_with_no_layer": -0.445}, "r2SCAN": {"vacuum_step_hafnia_less_silica_eV": -0.294, "slab_gap_eV": 3.997, "highest_filled_state_shares": {"O": 0.95, "Si": 0.0, "Hf": 0.04, "Li": 0.01, "P": 0.0}, "lowest_empty_state_shares": {"O": 0.43, "Si": 0.02, "Hf": 0.54, "Li": 0.0, "P": 0.0}, "threshold_shift_V": -1.276, "largest_force_left_eV_per_angstrom": 0.102, "dopants": {"Li": {"effective_coordination_number": 3.48, "oxygen_bond_angstrom": 1.94, "share_of_its_oxygens_on_Si": 0.07, "share_of_its_oxygens_on_Hf": 0.71}, "P": {"effective_coordination_number": 3.91, "oxygen_bond_angstrom": 1.535, "share_of_its_oxygens_on_Si": 0.19, "share_of_its_oxygens_on_Hf": 0.56}}, "Si_O_Si_bridges": 46, "oxygens_on_one_Si": 4, "O_O_bonds": 0}, "structure_from_the_learned_potentials": {"cell_angstrom": [10.5, 10.5, 29.0], "elements": "O Si Si O O Si Si O O Si O O O O O O Si Si O O O O O Si O O O O O Si O O Si Si Si O O O O O Si O Si O O Si O Si O O O O O O Si Si Si O Si O Si O O O O O Si Si Si O O O O O O O Hf O O Hf Hf O Hf O Hf O O Hf O O O Hf O O Hf O Hf O O Hf O O O O Hf O O O Hf Hf O O O Hf O Hf O Hf O O O Hf O Hf O Hf O O O Hf O O Hf O O Hf O Hf O O O Hf O O Li P P O O O O O O P O Li O O Li O O Li P O", "tags": "01110110100100100000110011110000010110001101001101000110001101001101100012212112121121211212222111121122221221122221211121122112121112212211212211111111111111111111", "positions_angstrom": [[3.617, 1.126, 7.413], [0.082, 2.624, 10.959], [8.192, 1.23, 11.856], [8.053, 0.868, 10.275], [2.63, 7.328, 5.587], [7.36, 6.513, 11.6], [2.729, 1.395, 11.388], [6.095, 4.151, 5.824], [6.359, 7.78, 14.533], [1.507, 3.139, 6.21], [9.418, 0.23, 6.041], [1.678, 8.301, 9.851], [2.141, 4.634, 5.97], [0.182, 6.115, 6.033], [6.0, 2.947, 10.239], [10.441, 2.784, 5.877], [6.279, 2.517, 6.014], [1.749, 6.162, 6.363], [7.219, 9.412, 6.892], [8.988, 1.961, 7.964], [2.532, 10.361, 11.872], [9.346, 2.376, 12.008], [2.459, 2.173, 5.313], [8.832, 9.543, 6.993], [7.556, 6.068, 13.197], [4.339, 8.632, 10.984], [7.853, 8.063, 11.556], [2.152, 7.694, 12.222], [9.32, 8.074, 6.597], [2.61, 7.685, 8.682], [4.846, 8.746, 6.354], [6.202, 2.205, 7.613], [6.778, 5.261, 6.814], [8.898, 8.863, 12.507], [9.443, 6.507, 6.969], [0.061, 1.36, 9.933], [6.764, 1.724, 12.398], [1.699, 2.822, 7.804], [9.465, 6.393, 8.6], [7.808, 2.2, 5.562], [0.925, 7.773, 11.179], [5.88, 6.527, 10.94], [3.26, 8.761, 6.13], [0.245, 6.352, 10.925], [5.09, 1.649, 5.297], [9.194, 1.832, 6.339], [2.867, 1.459, 9.795], [3.235, 8.922, 12.154], [9.324, 9.931, 8.492], [8.272, 5.505, 10.752], [3.969, 6.852, 8.996], [2.619, 8.9, 7.608], [6.53, 4.688, 8.314], [1.509, 2.445, 11.749], [5.577, 2.6, 11.752], [3.077, 2.262, 8.44], [6.088, 8.315, 7.26], [6.265, 6.781, 6.769], [9.71, 5.528, 9.997], [10.305, 4.002, 10.105], [3.602, 1.123, 5.783], [4.171, 1.854, 11.953], [8.343, 5.433, 6.47], [1.749, 6.509, 7.97], [8.538, 10.404, 12.718], [10.34, 8.793, 11.804], [5.746, 3.326, 8.691], [9.226, 0.895, 9.151], [5.078, 7.58, 9.992], [5.972, 8.356, 8.892], [3.092, 10.142, 5.28], [4.138, 3.494, 8.541], [9.597, 10.192, 19.324], [0.241, 8.047, 21.697], [0.29, 9.798, 23.651], [4.684, 9.013, 16.047], [1.656, 9.797, 22.176], [3.837, 7.695, 18.742], [6.815, 10.006, 20.087], [6.904, 2.79, 22.195], [10.446, 8.354, 19.591], [5.493, 1.045, 21.706], [4.298, 7.369, 14.944], [2.963, 6.682, 16.162], [9.496, 4.541, 23.287], [2.303, 10.173, 16.694], [8.348, 9.794, 23.717], [0.091, 4.363, 19.544], [8.758, 7.594, 18.969], [8.016, 4.54, 21.908], [6.125, 3.405, 14.97], [6.904, 6.291, 22.195], [3.091, 9.795, 23.711], [8.35, 6.294, 23.717], [1.655, 2.796, 22.174], [6.412, 6.305, 19.837], [2.394, 6.328, 18.067], [1.523, 2.914, 20.0], [6.668, 2.578, 20.014], [6.908, 9.792, 22.19], [9.5, 2.649, 19.762], [1.488, 9.71, 20.094], [5.534, 2.79, 23.667], [5.489, 4.54, 21.708], [1.654, 6.297, 22.176], [2.77, 8.047, 21.892], [1.256, 8.08, 18.09], [8.019, 8.042, 21.903], [9.494, 8.043, 23.286], [5.47, 4.333, 19.585], [4.188, 9.724, 20.195], [5.49, 8.036, 21.708], [8.349, 2.79, 23.72], [9.496, 1.044, 23.286], [5.535, 6.289, 23.667], [8.32, 1.165, 19.51], [0.239, 4.546, 21.695], [2.795, 3.012, 18.435], [5.321, 10.124, 18.043], [6.57, 4.584, 17.791], [0.292, 2.796, 23.652], [6.526, 2.854, 16.872], [3.039, 1.008, 18.842], [4.238, 4.544, 23.289], [5.534, 9.793, 23.658], [2.776, 9.51, 18.6], [3.846, 4.914, 18.576], [2.773, 1.044, 21.89], [4.915, 2.42, 17.784], [4.238, 8.043, 23.289], [4.128, 2.899, 20.134], [10.443, 0.565, 16.38], [4.918, 1.076, 19.684], [2.769, 4.549, 21.893], [0.29, 6.294, 23.653], [5.57, 8.348, 19.604], [0.244, 1.05, 21.695], [4.239, 1.043, 23.287], [7.022, 10.044, 16.1], [9.19, 5.028, 18.311], [8.021, 1.043, 21.9], [7.815, 6.282, 17.907], [3.092, 2.796, 23.703], [3.092, 6.297, 23.708], [0.622, 1.066, 19.838], [5.951, 9.353, 16.853], [7.675, 7.068, 14.432], [1.822, 0.899, 14.646], [1.398, 4.537, 17.959], [4.968, 5.57, 14.373], [3.815, 8.826, 13.643], [7.831, 1.604, 17.613], [6.407, 8.022, 17.574], [4.99, 4.064, 14.138], [3.68, 3.422, 14.364], [3.305, 10.21, 14.969], [8.806, 8.08, 13.97], [1.153, 6.263, 19.977], [8.712, 0.233, 16.524], [5.47, 3.969, 12.628], [1.859, 2.187, 16.742], [2.125, 2.735, 14.787], [1.393, 0.81, 16.116], [8.095, 6.401, 15.724]]}, "structure_after_r2SCAN": {"cell_angstrom": [10.5, 10.5, 29.0], "elements": "O Si Si O O Si Si O O Si O O O O O O Si Si O O O O O Si O O O O O Si O O Si Si Si O O O O O Si O Si O O Si O Si O O O O O O Si Si Si O Si O Si O O O O O Si Si Si O O O O O O O Hf O O Hf Hf O Hf O Hf O O Hf O O O Hf O O Hf O Hf O O Hf O O O O Hf O O O Hf Hf O O O Hf O Hf O Hf O O O Hf O Hf O Hf O O O Hf O O Hf O O Hf O Hf O O O Hf O O Li P P O O O O O O P O Li O O Li O O Li P O", "tags": "01110110100100100000110011110000010110001101001101000110001101001101100012212112121121211212222111121122221221122221211121122112121112212211212211111111111111111111", "positions_angstrom": [[3.617, 1.126, 7.413], [0.054, 2.724, 10.924], [8.154, 1.363, 11.841], [8.032, 0.919, 10.271], [2.63, 7.328, 5.587], [7.406, 6.683, 11.642], [2.742, 1.595, 11.424], [6.095, 4.151, 5.824], [6.729, 8.179, 14.538], [1.507, 3.139, 6.21], [9.418, 0.23, 6.041], [1.7, 8.335, 9.826], [2.141, 4.634, 5.97], [0.182, 6.115, 6.033], [6.015, 3.006, 10.242], [10.441, 2.784, 5.877], [6.279, 2.517, 6.014], [1.749, 6.162, 6.363], [7.219, 9.412, 6.892], [8.988, 1.961, 7.964], [2.567, 10.56, 11.89], [9.295, 2.523, 11.946], [2.459, 2.173, 5.313], [8.832, 9.543, 6.993], [7.719, 6.305, 13.238], [4.279, 8.724, 10.918], [7.899, 8.23, 11.528], [2.121, 7.925, 12.262], [9.32, 8.074, 6.597], [2.61, 7.685, 8.682], [4.846, 8.746, 6.354], [6.202, 2.205, 7.613], [6.778, 5.261, 6.814], [8.984, 9.06, 12.408], [9.443, 6.507, 6.969], [0.04, 1.428, 9.933], [6.728, 1.844, 12.41], [1.699, 2.822, 7.804], [9.465, 6.393, 8.6], [7.808, 2.2, 5.562], [0.934, 7.914, 11.171], [5.906, 6.677, 11.009], [3.26, 8.761, 6.13], [0.231, 6.488, 10.969], [5.09, 1.649, 5.297], [9.194, 1.832, 6.339], [2.906, 1.525, 9.827], [3.244, 9.108, 12.13], [9.324, 9.931, 8.492], [8.276, 5.638, 10.786], [3.969, 6.852, 8.996], [2.619, 8.9, 7.608], [6.53, 4.688, 8.314], [1.484, 2.611, 11.693], [5.596, 2.812, 11.786], [3.077, 2.262, 8.44], [6.088, 8.315, 7.26], [6.265, 6.781, 6.769], [9.712, 5.628, 10.038], [10.309, 4.111, 10.085], [3.602, 1.123, 5.783], [4.129, 2.192, 12.004], [8.343, 5.433, 6.47], [1.749, 6.509, 7.97], [8.566, 10.566, 12.707], [10.368, 9.038, 11.6], [5.746, 3.326, 8.691], [9.217, 0.902, 9.163], [5.058, 7.628, 10.005], [5.972, 8.356, 8.892], [3.092, 10.142, 5.28], [4.138, 3.494, 8.541], [9.944, 11.049, 19.26], [0.58, 8.919, 21.626], [0.629, 10.671, 23.581], [5.088, 9.725, 15.797], [1.995, 10.669, 22.106], [4.184, 8.496, 18.717], [7.136, 10.898, 19.983], [7.243, 3.662, 22.125], [10.804, 9.209, 19.51], [5.832, 1.917, 21.636], [4.672, 7.913, 14.917], [3.358, 7.336, 16.163], [9.835, 5.413, 23.217], [2.737, 10.952, 16.595], [8.687, 10.666, 23.647], [0.446, 5.185, 19.499], [9.11, 8.484, 18.85], [8.355, 5.412, 21.838], [6.522, 4.185, 14.898], [7.243, 7.163, 22.124], [3.43, 10.667, 23.641], [8.689, 7.166, 23.646], [1.994, 3.668, 22.104], [6.799, 7.154, 19.78], [2.726, 7.133, 18.072], [1.882, 3.74, 19.926], [7.016, 3.44, 19.944], [7.247, 10.664, 22.12], [9.847, 3.495, 19.726], [1.839, 10.568, 20.016], [5.873, 3.662, 23.597], [5.828, 5.412, 21.638], [1.993, 7.169, 22.106], [3.109, 8.919, 21.822], [1.621, 8.916, 18.016], [8.358, 8.914, 21.833], [9.833, 8.915, 23.216], [5.799, 5.167, 19.542], [4.55, 10.564, 20.117], [5.829, 8.908, 21.638], [8.688, 3.662, 23.65], [9.836, 1.916, 23.215], [5.874, 7.161, 23.597], [8.669, 2.012, 19.46], [0.578, 5.418, 21.625], [3.139, 3.816, 18.351], [5.59, 10.83, 17.895], [6.889, 5.394, 17.768], [0.631, 3.668, 23.582], [6.895, 3.68, 16.831], [3.405, 1.83, 18.765], [4.576, 5.416, 23.219], [5.873, 10.665, 23.588], [3.144, 10.333, 18.532], [4.177, 5.722, 18.534], [3.112, 1.917, 21.82], [5.283, 3.213, 17.702], [4.577, 8.915, 23.219], [4.474, 3.719, 20.057], [10.835, 1.241, 16.345], [5.279, 1.909, 19.607], [3.108, 5.421, 21.823], [0.629, 7.166, 23.583], [5.92, 9.189, 19.521], [0.583, 1.922, 21.625], [4.578, 1.915, 23.217], [7.392, 10.771, 16.038], [9.52, 5.851, 18.321], [8.36, 1.915, 21.83], [8.141, 7.082, 17.932], [3.431, 3.668, 23.633], [3.431, 7.169, 23.638], [0.968, 1.906, 19.779], [6.276, 10.074, 16.715], [7.976, 7.348, 14.418], [2.14, 1.628, 14.556], [1.729, 5.346, 17.894], [5.091, 6.107, 14.07], [3.949, 9.134, 13.557], [8.185, 2.414, 17.549], [6.706, 8.741, 17.452], [5.287, 4.59, 14.062], [4.079, 3.851, 14.464], [3.602, 10.812, 14.849], [9.131, 8.252, 13.837], [1.495, 7.117, 19.91], [9.078, 0.977, 16.552], [5.677, 4.25, 12.552], [2.181, 2.942, 16.655], [2.395, 3.482, 14.768], [1.763, 1.545, 16.042], [8.416, 6.752, 15.722]]}, "run_times": ["melt and quench of 2 cells with the learned potential PET-MAD, 64 runs (164 atoms): 2,331 to 5,961 s each on 4 vCPUs (AMD EPYC, Intel Xeon).", "r²SCAN relaxation, 128 runs (164 atoms): 110 to 1,378 s each on 16 vCPUs (AMD EPYC, Intel Xeon).", "HSE06 single point, 4 runs (164 atoms): 411 to 694 s each on 16 vCPUs (AMD EPYC, Intel Xeon)."]}